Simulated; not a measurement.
{"film": "amorphous Ta₃N₅", "guest": "Be", "charge": "+2", "method": "Plane-wave PAW DFT in our DFT code, at Γ, in fixed periodic cells with one added atom of the guest. Many starts were proposed by a learned potential, and r²SCAN found every structure here, with a cutoff of 330 eV, coarse grids and a held total spin. Energies are single points at those structures, with a free spin and the program's search for lower electronic states, in r²SCAN, r²SCAN+rVV10 and PBEsol at 570 eV, and in HSE06 and DD-PBE0 at 510 eV. (The cutoffs are smooth, and the program's warnings quote their upper ends, 10% higher.) Another method may prefer another site, spin or path than r²SCAN's. DD-PBE0 is PBE0 with 1/ε∞ of exact exchange, here 0.11. A full shell with a wide gap was tested for a magnetic state only in r²SCAN. There is no spin–orbit coupling, and no thermal or zero-point term. A cell's highest filled and lowest empty Kohn–Sham levels are given where they lie at the guest, shifted for its images, which can put them outside the gap.", "cells": "The film is modelled by 5 periodic cells, with no surface, which were chosen from 8 for a low energy and a wide gap. They were quenched from the melt, with springs to keep hot anions from pairing: 3 by the learned potential NEP89, under 1 GPa, at a median of about 40 K/ps and 2 by the learned potential PET-MAD-S 1.6 at a median of about 300 K/ps. The learned potential PET-MAD-S 1.6 then annealed each briefly and kept whichever of 230 or more local disturbances lowered it, and r²SCAN+rVV10 relaxed it to zero stress. This record uses 2 of them.", "check_against_measurements": "This film and charge haven't been checked. In the method's main check, which it missed, singly charged ions' barriers in SiO₂ and As₂Se₃ were about a quarter too low. Six looser comparisons were from 56% too low to 31% too high, and four disputed or doubtful measurements were missed by factors of 2 to 9.", "known_errors": "Cells' barriers scatter by a median 21% of their mean. A missed chain leaves a barrier too high, and a missed site too low. Searched twice as hard from another seed, 11 barriers under 2.8 eV moved by a mean of 7% (37% at worst). Higher ones are usually too high: 11 moved by a mean of 12% (39% at worst), mostly downwards. The RPA, at r²SCAN's structures, differed from 113 full shells' barriers by a mean of 4%, and VASP's r²SCAN from 14 barriers by 1%. In cells four times as large, 9 barriers at charge +1 moved by a mean of 1.4%, and 3 other saddles weren't found again. Real films have rarer and deeper traps, and other defects, than a few small cells do.", "film_alone": {"atoms_in_a_cell": {"N": 70, "Ta": 42}, "density_g_per_cm3": 10.28, "r²SCAN_permittivity_at_Γ_as_a_median_of_three_cells": {"static": 42.15, "optical": 8.98}, "gap_at_Γ_eV": {"r²SCAN": 1.71, "r²SCAN+rVV10": 1.7, "PBEsol": 1.41, "HSE06": 2.33, "DD-PBE0": 2.14}}, "definitions": "A cell's barrier is the highest top on the lowest chain of hops found that takes the guest from its lowest site to a site at least 10 Å away, and counts from the lowest site. The search, in r²SCAN, pulled the guest from the low sites in many directions, ran elastic bands between some of them, converged the saddles that mattered, and relaxed to both sides of each. The other methods were run only at the first site and r²SCAN's one or two highest tops, so they can miss their own highest. It's that atom's own barrier, with no field and no other defect. The charge is the whole cell's, and the barrier has no correction for its images. The film's strain energy is that of its atoms as they stand, with the guest taken away, over the untouched film. Its lasting change compares the last site with the first, each emptied and relaxed. Two of the film's atoms count as bonded up to 0.33 Å over their covalent radii's sum, unless both are Si, Ge, B or P and they share two or more N, O or C neighbours. A bond is listed as broken or made only if their distance also changes by over 0.5 Å, and a metal's contacts with metals, Si or Ge aren't listed.", "this_charge's_mean_energy_over_the_stablest_at_mid-gap_eV": {"r²SCAN": 0.0, "HSE06": 0.0}, "mean_barrier_eV": {"r²SCAN": 2.41, "r²SCAN+rVV10": 2.4, "PBEsol": 2.27, "HSE06": 2.44, "DD-PBE0": 2.4}, "methods_spread_percent_of_r²SCAN's": 7, "methods_agree_on_the_cells'_order": true, "rates": {"about": "log₁₀ of the rate a second of such a move, from each method's mean barrier, with an assumed prefactor of 10¹³ a second, no field, and the film and the charge unchanged. An error of 0.2 eV is 1.5 powers of ten at 400 °C.", "100 °C": {"r²SCAN": -19.5, "r²SCAN+rVV10": -19.4, "PBEsol": -17.7, "HSE06": -20.0, "DD-PBE0": -19.4, "r²SCAN's_slowest_and_fastest_cells": [-20.7, -18.5]}, "400 °C": {"r²SCAN": -5.0, "r²SCAN+rVV10": -5.0, "PBEsol": -4.0, "HSE06": -5.3, "DD-PBE0": -5.0, "r²SCAN's_slowest_and_fastest_cells": [-5.7, -4.4]}}, "by_cell": {"cell 1": {"search": "145 pulls and 11 bands met 57 sites and 10 converged saddles, in 5,334 force calls, of which the last 4,221 gained little or nothing.", "barrier_eV": {"r²SCAN": 2.33, "r²SCAN+rVV10": 2.3, "PBEsol": 2.14, "HSE06": 2.42, "DD-PBE0": 2.29}, "r²SCAN": {"lowest_site": {"film's_bonds_changed": "none", "neighbours_Å": "N 1.67, N 1.73, N 1.74, N 1.82", "guest's_Bader_charge_e": 1.72, "cell's_moment_μB": 0, "film's_strain_energy_eV": 1.52, "atoms_within_3.6_Å_of_the_guest_xyz": "N -1.38 -0.44 -0.82; N 1.00 -1.37 -0.32; N 1.11 1.32 0.23; N -0.60 -0.19 1.71; Ta 2.50 -0.23 0.13; Ta -2.53 0.30 0.61; Ta 0.54 -2.06 1.71; Ta 0.79 1.17 2.36; Ta -0.77 -2.16 -1.59; N 2.10 -0.44 2.11; N -2.20 2.05 1.62; N -1.00 -3.08 1.23; Ta 0.85 3.36 0.28"}, "highest_top": {"distance_from_the_lowest_site_Å": 6.3, "film's_bonds_changed_since_then": "none", "neighbours_Å": "N 1.65, N 1.75, N 2.19", "guest's_Bader_charge_e": 1.71, "cell's_moment_μB": 0, "film's_strain_energy_eV": 1.91, "atoms_within_3.6_Å_of_the_guest_xyz": "N 0.83 -1.39 -0.34; N -0.28 0.75 -1.56; N 0.86 0.48 1.96; Ta 1.75 -0.37 -1.63; N 2.09 1.18 -0.43; N -2.02 -1.48 0.24; Ta -0.35 -2.62 0.65; Ta -0.23 2.12 1.99; N -0.46 2.97 0.17; Ta -1.50 2.29 -1.32; N -1.93 1.29 2.27; N -2.94 1.49 -0.23; Ta 2.80 1.13 1.48; Ta -3.33 -0.36 -0.70; N 0.26 -2.39 2.48; Ta 1.46 2.93 -1.24"}, "hops": [{"top_eV": 1.31, "neighbours_at_the_top_Å": "N 1.67, N 1.67", "next_site_eV": 0.44, "neighbours_there_Å": "N 1.68, N 1.72, N 1.73", "guest_moves_Å": 3.6, "film's_largest_move_Å": 0.6, "lesser_sites_passed": 3}, {"top_eV": 1.39, "neighbours_at_the_top_Å": "N 1.62, N 1.66", "next_site_eV": 0.79, "neighbours_there_Å": "N 1.64, N 1.66, N 1.71", "guest_moves_Å": 2.2, "film's_largest_move_Å": 0.6}, {"top_eV": 1.19, "neighbours_at_the_top_Å": "N 1.67, N 1.71, N 1.78", "next_site_eV": 0.97, "neighbours_there_Å": "N 1.68, N 1.68, N 1.78, N 2.06, Ta 2.53", "guest_moves_Å": 1.0, "film's_largest_move_Å": 0.7}, {"top_eV": 2.33, "neighbours_at_the_top_Å": "N 1.65, N 1.75, N 2.19", "next_site_eV": 1.2, "neighbours_there_Å": "N 1.65, N 1.68, N 1.70", "guest_moves_Å": 3.1, "film's_largest_move_Å": 0.7, "lesser_sites_passed": 1}, {"top_eV": 1.99, "neighbours_at_the_top_Å": "N 1.74, N 1.83, N 1.92, N 2.13", "next_site_eV": 0.79, "neighbours_there_Å": "N 1.58, N 1.68, N 1.72", "guest_moves_Å": 2.2, "film's_largest_move_Å": 0.3, "lesser_sites_passed": 1}, {"top_eV": 1.55, "neighbours_at_the_top_Å": "N 1.65, N 1.72, N 1.75, Ta 2.43", "next_site_eV": 0.88, "neighbours_there_Å": "N 1.59, N 1.75, N 1.75, N 1.83, Ta 2.48", "guest_moves_Å": 2.8, "film's_largest_move_Å": 0.4, "lesser_sites_passed": 1}], "film's_bonds_changed_at_the_end": "none", "lasting_change_in_the_film_eV": 0.0}}, "cell 2": {"search": "7 paths that a learned potential proposed, 287 pulls and 8 bands met 148 sites and 43 converged saddles, in 12,167 force calls, of which the last 3,829 gained little or nothing.", "barrier_eV": {"r²SCAN": 2.5, "r²SCAN+rVV10": 2.49, "PBEsol": 2.41, "HSE06": 2.46, "DD-PBE0": 2.51}, "r²SCAN": {"lowest_site": {"film's_bonds_changed": {"broken": {"Ta–N": 12}, "made": {"Ta–N": 13}}, "neighbours_Å": "N 1.73, N 1.76, N 1.77, N 1.80", "guest's_Bader_charge_e": 1.73, "cell's_moment_μB": 0, "film's_strain_energy_eV": 1.11, "atoms_within_3.6_Å_of_the_guest_xyz": "N 0.71 -0.92 -1.28; N -0.81 1.39 -0.71; N -0.22 -1.43 1.02; N 0.80 1.24 1.02; Ta 1.63 -2.09 0.27; Ta -0.09 0.88 2.76; Ta 1.06 2.66 -0.48; N 2.42 -0.82 1.46; Ta -2.59 1.48 0.01; N -2.02 1.17 1.98; Ta 1.44 0.12 -2.87; N 1.23 1.98 -2.31; Ta -0.10 -2.45 -2.31; Ta 2.77 1.11 1.66; N -3.45 -0.43 0.31; Ta -1.16 1.85 -2.73; Ta -0.60 -2.43 2.58"}, "highest_top": {"distance_from_the_lowest_site_Å": 9.9, "film's_bonds_changed_since_then": {"broken": {"Ta–N": 2}, "made": {"Ta–N": 2}}, "neighbours_Å": "N 1.56, N 1.61", "guest's_Bader_charge_e": 1.74, "cell's_moment_μB": 0, "film's_strain_energy_eV": 1.41, "atoms_within_3.6_Å_of_the_guest_xyz": "N 0.75 -1.36 -0.22; N -0.11 1.25 1.01; N 2.16 0.73 -0.61; N 0.03 -1.10 2.28; Ta 2.01 0.94 1.27; N -2.38 -0.35 1.64; N -1.97 -1.91 -1.42; Ta -0.12 -2.69 -1.59; Ta 1.04 -2.53 1.58; Ta -1.01 2.96 0.56; Ta -0.46 0.84 3.04; Ta 2.72 -1.60 -0.65; Ta -3.15 -1.04 0.00; N -1.06 2.89 -1.37; N 3.03 -0.62 1.78; N -3.31 0.64 -1.20"}, "hops": [{"top_eV": 2.41, "neighbours_at_the_top_Å": "N 1.70, N 1.71, N 1.76", "next_site_eV": 0.9, "neighbours_there_Å": "N 1.60, N 1.63, N 1.78, N 1.84", "guest_moves_Å": 3.8, "film's_largest_move_Å": 0.6, "lesser_sites_passed": 1}, {"top_eV": 2.1, "top_is": "the highest point of a pull or a band, as no saddle converged", "neighbours_at_the_top_Å": "N 1.66, N 1.72, N 1.86, N 2.15", "next_site_eV": 1.74, "neighbours_there_Å": "N 1.66, N 1.67, N 1.68", "guest_moves_Å": 2.6, "film's_largest_move_Å": 0.5, "lesser_sites_passed": 1}, {"top_eV": 2.24, "neighbours_at_the_top_Å": "N 1.57, N 1.65, N 2.05", "next_site_eV": 1.3, "neighbours_there_Å": "N 1.72, N 1.75, N 1.75, N 1.79, Ta 2.42", "guest_moves_Å": 2.2, "film's_largest_move_Å": 0.6, "lesser_sites_passed": 1}, {"top_eV": 2.25, "neighbours_at_the_top_Å": "N 1.65, N 1.73, N 2.01, N 2.19", "next_site_eV": 1.21, "neighbours_there_Å": "N 1.66, N 1.71, N 1.85, N 1.91", "guest_moves_Å": 3.6, "film's_largest_move_Å": 0.4, "lesser_sites_passed": 2}, {"top_eV": 2.11, "neighbours_at_the_top_Å": "N 1.54, N 1.57", "next_site_eV": 0.99, "neighbours_there_Å": "N 1.70, N 1.73, N 1.75, N 1.75", "guest_moves_Å": 2.2, "film's_largest_move_Å": 0.7, "lesser_sites_passed": 1}, {"top_eV": 2.5, "neighbours_at_the_top_Å": "N 1.56, N 1.61", "next_site_eV": 1.91, "neighbours_there_Å": "N 1.63, N 1.64, N 1.73", "guest_moves_Å": 1.7, "film's_largest_move_Å": 0.7}], "film's_bonds_changed_at_the_end": {"broken": {"Ta–N": 2}, "made": {"Ta–N": 3}}, "lasting_change_in_the_film_eV": 0.0}}}, "doubts": ["Some of these results are doubtful; see the notes after them."], "notes_on_the_results": {"doubts": ["In cell 1 the guest leaves the film damaged, so a lower way probably exists, which may be a collective one."]}, "run_times": ["further relaxations at one charge, in r²SCAN at the searches' cutoff, in our DFT code, 2 runs (113 atoms): 97 to 111 s each on one H100.", "a stretch of the search for hops, in r²SCAN at the searches' cutoff, in our DFT code, 3 runs (113 atoms): 594 to 643 s each on one H100.", "bands that could complete a lower chain, in r²SCAN at the searches' cutoff, in our DFT code (113 atoms): 41 s on one H100.", "single points in r²SCAN, with the search for lower states, in our DFT code, 8 runs (112 to 113 atoms): 167 to 1,295 s each on 8 vCPUs (AMD EPYC 9755).", "single points in r²SCAN, then r²SCAN+rVV10, then PBEsol, with the search for lower states, in our DFT code, 5 runs (113 atoms): 212 to 578 s each on 8 vCPUs (AMD EPYC 9755).", "single points in HSE06, then DD-PBE0, with the search for lower states, in our DFT code, 5 runs (113 atoms): 18 to 24 s each on one H100.", "relaxations of the film with the guest taken out, in r²SCAN at the searches' cutoff, in our DFT code, 2 runs (112 atoms): 321 to 334 s each on 4 vCPUs (AMD EPYC 9755).", "searches for saddles and their ends with a learned potential, and not DFT, 2 runs (113 atoms): 414 to 444 s each on one shared H100.", "saddles from proposed paths, in r²SCAN at the searches' cutoff, in our DFT code (113 atoms): 143 s on one H100."]}